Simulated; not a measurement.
{"formula": "InSbO4", "space_group": "P2_1/c", "property": "point defect", "of": {"defect": "interstitial O"}, "method": {"name": "r²SCAN supercell at one k-point, searched from several starting structures in PBEsol, corrected for its size, and set against HSE06's band edges", "program": "VASP 6.6.1, with our DFT code for the band edges and the permittivity, and pydefect 0.10.1 for the correction"}, "notes": ["Charges from +2 to −2 were calculated, in a supercell of 72 atoms whose images lie 9.6 Å apart. There, at one mean-value k-point, away from Γ, VASP relaxed 17 defect structures with PBEsol, and then, with r²SCAN, the best at each charge that the defect held. A relaxation stops, often at its first step in the second functional, once it is predicted to gain under 4 meV more in the first or 8 meV in the second, and that gain is counted. One that runs out of steps may have up to 50 meV left. The size correction (after Kumagai and Oba) uses a static permittivity of 9.8 to 13.0 by axis.", "O₂ is taken as no richer than at 1000 K and 1 bar, and all else is at 0 K.", "The remaining notes are on the crystal's structure and ground state.", "The gap of an oxide of Zn, Cd, In or tetravalent Sn in r²SCAN is often half the real one."], "caution": "Some of these results are doubtful; see the notes after them.", "values": {"host_band_gap_eV": 2.74, "stable_charges": [1, 0], "further_charges_may_be_stable": true, "transition_levels": [{"charges": "+1/0", "above_valence_band_eV": 0.96, "below_conduction_band_eV": 1.78}], "formation_energy_with_fermi_level_at_valence_band_top_eV": {"+1": 2.43, "0": 3.39, "-1": 6.51, "-2": 9.7}, "formation_energy_with_fermi_level_in_mid_gap_eV": 3.39, "growth_for_these_energies": {"favours_the_defect": "most", "chemical_potentials_from_elements_at_0_K_eV": {"O": -1.1}, "in_equilibrium_with": ["O₂ gas at 1000 K and 1 bar"]}, "opposite_growth": {"chemical_potentials_from_elements_at_0_K_eV": {"O": -2.2}, "in_equilibrium_with": ["solid In₂O₃ from the Materials Project", "solid Sb₂O₃ from the Materials Project"], "adds_to_formation_energy_eV": 1.1}, "unpaired_electrons": {"+1": 1, "0": 0}, "capture_of_a_carrier": {"charge_before": 1, "captures": "electron", "zero_phonon_line_eV": 1.78, "relaxation_energy_eV": 1.53, "mean_phonon_energy_meV": null, "huang_rhys_factor": null, "classical_barrier_to_nonradiative_capture_eV": null, "emission_peak_if_radiative_eV": null, "emission_width_at_300_K_eV": null}}, "structure": {"cell": {"a": 5.754, "b": 4.802, "c": 5.691, "beta": 111.22}, "sites": [["In", "2a", 0, 0, 0], ["Sb", "2d", 0.5, 0, 0.5], ["O", "4e", 0.1712, 0.1714, 0.3686], ["O", "4e", 0.3631, 0.7141, 0.6737]], "relaxed_in": "r²SCAN", "starting_structure": "a calculated one from the Alexandria database"}, "ground_state": {"method": "r²SCAN", "program": "our DFT code", "energy_above_hull_meV_per_atom": 0, "magnetic_order": "none"}, "notes_on_the_results": {"notes": ["Aligned by the mean electrostatic potential, HSE06's valence-band top lies 0.88 eV below r²SCAN's, and its conduction-band bottom 0.23 eV above r²SCAN's, whose gap is 1.62 eV with the supercell's settings. These values leave out spin–orbit coupling, which hardly changes the ground state's gap. Unless it is said below, a deep level stays put while those edges move, so its depth changes by that edge's shift.", "No negative state was found to be stable in the gap (though the crossing (0/−1) lies only 0.38 eV inside the conduction band).", "At a charge of 0, it has 1 O at 1.50 Å. At a charge of +1, with one unpaired electron and 77% of the atoms' spin on two O, it has 1 O at 1.38 Å. At a charge of +2, it has 1 O at 1.42 Å.", "From its element at 0 K, whatever else that would form, it costs 1.10 eV less.", "At a charge of +1 the defect can capture an electron from the conduction-band bottom, which frees 1.78 eV. The atoms then rearrange, by 23.0 amu^½ Å in mass-weighted distance, and give 1.53 eV to phonons, so the emission peaks at 0.25 eV. Of that relaxation, 0.32 eV is the correction for the cell's size, mostly for the ions' polarisation beyond it. The motion and its forces are only those within the cell. An atom moves by 1.5 Å or more, so that distance is too long if a like site lies nearer. By the forces that set off that motion, the phonons' mean energy is 61 meV, and so the Huang–Rhys factor is 25. That makes the band 0.72 eV wide at half its height in the cold, and 0.79 eV at 300 K. The two states' parabolas cross 0.01 eV up, which is the classical barrier to capture without light. Any error in HSE06's gap passes into these energies. One pair of parabolas doesn't describe so long a move, so the phonons' energy, the Huang–Rhys factor and the barrier can't be trusted. By these energies so much of what the capture frees goes to phonons that it would hardly give light, so its peak and width are only for information. In our tests in GaN, this method's emission peaks were 0.15 to 0.9 eV too low.", "At a charge of +2, but for the move of the valence-band top to HSE06's, holes are bound hardly more deeply than in the perfect crystal, if at all, and may lie on the host. So that charge isn't counted. Whether a charge more positive than +1 is stable isn't known, since that turns on an energy that this method can't give.", "These numbers aren't settled, and are only for information. With the Fermi level at the valence-band top, the formation energy came out at 2.42 eV at a charge of +2. Counted from the valence-band top, the runs put the level (+2/+1) at 0.01 eV.", "Each charge's spin was chosen at a k-point that splits degenerate levels, and in PBEsol unless another came close there, so a higher one may be the true one. Only its likeliest places were calculated, so a lower one may have been missed. Only the nearest neighbours are listed, so longer bonds may be left out. HSE06 often makes so wide a gap too narrow, by a few tenths of an eV or, in the widest, by over 2 eV, so levels may lie further from one edge or both than is given, and one just inside the true gap may be missed. The edges' error also passes into the formation energies of charged states, and of those with a shallow or localised carrier."], "on_the_method": {"known_error": "This sort of defect wasn't checked systematically, but donors' levels deeper than 0.1 eV were 0.4 eV from measured ones on average, and anion vacancies' 0.6 eV; formation energies were 0.5 eV off for Schottky and Frenkel pairs, nearly all in halides, and a like calculation of neutral oxygen vacancies was 0.8 eV off."}}, "run_times": {"this_property": ["Our DFT code, r²SCAN single point (12 atoms, 64 k-points): 11 s on 4 vCPUs (AMD EPYC).", "Our DFT code, HSE06 single point (12 atoms, 64 k-points): 28 s on 16 vCPUs (AMD EPYC).", "Our DFT code, r²SCAN single point with band energies (12 atoms, 126 k-points, bands at 4 k-points): 13 s on 4 vCPUs (AMD EPYC).", "Our DFT code, r²SCAN DFPT Γ-point phonons, permittivity and Born charges with their ground state (12 atoms, 96 k-points, further k-points of its own for the field's response): 83 s on 16 vCPUs (AMD EPYC).", "pydefect, finite-size charge corrections, 17 runs: 2 to 6 s each on 4 vCPUs, summing to 39 s.", "Its runs, timed or not, include those on the perfect crystal, and any on an element, but not those behind its hull of competing phases."]}}